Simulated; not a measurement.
{"formula": "LiCeOS", "space_group": "P4/nmm", "property": "effective masses", "method": {"name": "r²SCAN without spin–orbit coupling or phonons, as the bare bands' conductivity masses, averaged over each edge's carriers at 300 K", "program": "The DFT code and BoltzTraP2 26.3.1"}, "notes": ["A carrier's mass is the harmonic mean over directions.", "The distance to the next band is the least at one k-point, among the states within 0.1 eV of the edge.", "The masses are averaged over magnetic domains.", "The moments are held in their order, which a real crystal may have lost at 300 K. Another order, even of nearly the same energy, can halve or double a heavy mass.", "Values are capped at 50 mₑ. A heavier mass is only rough, and the interpolation's noise can make it far too light.", "The remaining notes are on the crystal's structure and ground state.", "r²SCAN leaves the 4f electron of trivalent Ce at the Fermi level, which can make an insulator a metal. A partly filled 4f shell has several states in r²SCAN, and a calculation can end in one that is up to 0.1 eV per atom above the lowest.", "Beside the open 4f shell of trivalent Ce, Eu or Yb, the gap in r²SCAN usually opens at the 4f levels, and was 4 to 8 times too narrow in our tests on five oxides.", "r²SCAN can choose the wrong magnetic order, or give one to a crystal that really has none."], "caution": "Some of these results are doubtful; see the notes after them.", "values": {"electron_mass_mₑ": 3.2, "electron_masses_by_direction_mₑ": {"in the ab plane": 2.1, "along c": "over 50"}, "electron_density_of_states_mass_mₑ": 3.8, "effective_density_of_conduction_states_at_300_K_per_cm3": 1.9e+20, "distance_to_the_next_conduction_band_of_its_spin_eV": 0.0, "hole_mass_mₑ": 47, "hole_masses_by_direction_mₑ": {"in the ab plane": "over 50", "along c": 34}, "hole_density_of_states_mass_mₑ": 18, "effective_density_of_valence_states_at_300_K_per_cm3": 1.9e+21, "distance_to_the_next_valence_band_of_its_spin_eV": 0.0}, "structure": {"origin_choice": 2, "cell": {"a": 3.976, "c": 8.689}, "sites": [["Li", "2a", 0.75, 0.25, 0], ["Ce", "2c", 0.25, 0.25, 0.3582], ["O", "2b", 0.75, 0.25, 0.5], ["S", "2c", 0.25, 0.25, 0.8362]], "relaxed_in": "r²SCAN", "starting_structure": "a calculated one from the Alexandria database"}, "ground_state": {"method": "r²SCAN", "program": "dft", "energy_above_hull_meV_per_atom": 10, "magnetic_order": "antiferromagnetic", "kind_of_order_is_decided_in_this_method": false}, "notes_on_the_results": {"notes": ["Electrons: 2.14 mₑ in the ab plane and 77 along c, with a harmonic mean of 3.17. Their density-of-states mass, with all bands and valleys, is 3.83 mₑ. At the edge's own wavevector, the next band of its spin lies 0.12 eV higher. Among the states within 0.1 eV of the edge, that vertical distance falls to zero.", "Holes: 58 mₑ in the ab plane and 34.4 along c, with a harmonic mean of 47.3. Their density-of-states mass, with all bands and valleys, is 17.6 mₑ. At the edge's own wavevector, the next band of its spin lies 0.20 eV lower. Among the states within 0.1 eV of the edge, that vertical distance falls to zero.", "The gap of these bands, 0.60 eV, is well under HSE06's, 2.90, so their edges may be other states than the real ones, or have other shapes.", "The conduction band may be cerium's 4f, which r²SCAN misplaces.", "The magnetic cell is twice as large as the crystal's primitive cell. That folds the bands, so the next band can be the same one, brought from another wavevector.", "The remaining notes are on the crystal's structure and ground state.", "The magnetic order is undecided, since the states that were compared may fill their orbitals differently.", "In its magnetic order, a distortion shifts atoms by up to 0.02 Å, which is averaged out in the structure that is given."], "on_the_method": {"known_error": "We have no test on magnets or on bands as narrow as its electrons' and holes', whose masses depend strongly on the functional, and whose real carriers often hop as small polarons."}}, "run_times": {"this_property": ["r²SCAN single point with band energies, 5 runs (16 atoms, 150 k-points, spin-polarised): from 2.8 min (bands at 173 k-points) to 5.6 min (bands at 320 k-points) on 16 vCPUs (Intel Xeon), summing to 20 min.", "BoltzTraP2, band interpolation and Boltzmann transport (16 atoms, 16 bands, 371 irreducible k-points): 9 s on 4 vCPUs (AMD EPYC).", "Together these used 5.4 vCPU-hours."]}}